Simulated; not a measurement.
{"formula": "HfNb2Mo", "space_group": "Immm", "property": "optical response and colour of a metal", "method": {"name": "r²SCAN", "program": "dft", "known_error": "In our tests on 21 metals, its reflectance near 633 nm missed the measured one by 4 percentage points in the median, but by 19 to 28 in copper, TiN and AuAl₂, and in an earlier test by 38 in VN."}, "notes": ["The spectrum is that of independent particles, without local fields or spin–orbit coupling. The free electrons' damping isn't calculated, but taken as 0.1 eV. The transitions between bands are smeared by 0.1 eV, and their lifetimes, which would smooth peaks and dips, are left out.", "A reflectance is a flat surface's at normal incidence, and the colour is that of its mirror reflection in daylight. They and ε are means over polarisations. The film is free-standing and has that mean ε, and the sunlight is AM1.5G. The sphere is far smaller than the wavelength, and a value for a range is a mean over photon energy. The dip is the lowest clear local minimum from 390 to 750 nm, and its place is only rough.", "The lowest plasmon is taken as the first energy at which ε₁ rises through zero with an ε₂ under 2, or under 5 if that zero is sharp. The strongest peak of energy loss can lie far higher. Over 8 eV ε₁ often grazes zero, so the plasmon can be many eV wide, and another zero could have counted. Its energy hasn't been tested against measurement."], "structure": {"cell": {"a": 3.293, "b": 4.716, "c": 9.394}, "sites": [["Hf", "2a", 0, 0, 0], ["Nb", "4j", 0.5, 0, 0.2677], ["Mo", "2c", 0.5, 0.5, 0]], "relaxed_in": "r²SCAN", "starting_structure": "a calculated one from the Alexandria database"}, "values": {"unscreened_plasma_energy_of_free_electrons_eV": 6.01, "least_unscreened_plasma_energy_over_polarisations_eV": 5.31, "polarisation_of_plasmon_and_onset": "along a", "lowest_plasmon_eV": 10.44, "interband_onset_eV": null, "reflectance_percent": {"450 nm": 53, "550 nm": 55, "633 nm": 58, "650 nm": 58}, "permittivity_at_633_nm": {"ε1": -0.62, "ε2": 25}, "dip_in_reflectance": {"wavelength_nm": 420, "reflectance_percent": 51}, "interband_ε2": {"0.5 eV": 74, "0.75 eV": 38, "1 eV": 29, "1.25 eV": 29, "1.5 eV": 25, "2 eV": 24, "3 eV": 19, "5 eV": 15}, "plasmonic_quality_−ε1/ε2_at_633_nm": 0.03, "colour_CIELAB": {"L*": 79, "a*": 1, "b*": 2, "C*": 3}, "sunlight_absorbed_by_an_opaque_piece_percent": 36, "daylight_through_a_10_nm_film_percent": 20, "width_of_hyperbolic_range_eV": 0.0, "absorption_of_a_small_sphere_in_water_um2_per_um3": {"400 to 700 nm": 12, "700 to 1350 nm": 4.6}, "mean_interband_ε2_from_800_to_2500_nm": 35}, "ground_state": {"method": "r²SCAN", "program": "dft", "energy_above_hull_meV_per_atom": 20, "magnetic_order": "none"}, "notes_on_the_results": {"notes": ["The free electrons' plasma energy is 6.01 eV (6.9 along a, 5.7 along b and 5.3 along c). The plasmon is given for light polarised along a, where the crystal conducts best. That polarisation's ε₁ first rises through zero at 2.21 eV, but with an ε₂ of 19 that is too damped to count as a plasmon. The lowest zero that is sharp, or has little loss, is the plasmon at 10.44 eV.", "For light polarised along a, the ε₂ of the transitions between bands is already over 1 at 0.3 eV, the lowest energy that is looked at, so no onset is given. A clear window, in which it stays under 1 just above the plasmon, is looked for only where the plasmon lies under 5 eV.", "At 633 nm, by axis, ε is −3.2 + 20i along a, −3.3 + 20i along b and 4.6 + 34i along c. Depending on the polarisation, it reflects 57% along a, 57% along b and 60% along c, a contrast of 3 points.", "The absorption of a small sphere of it in water has no strong, clear peak between 0.5 and 5 eV, but rises to 32 μm² per μm³ by 5 eV. The sphere's plasmon needs ε₁ near −3.5 and a small ε₂.", "From 1.39 eV to 2.04 eV, ε₁ is negative for one polarisation and positive for another, and that is the widest of several such stretches. But to count as hyperbolic it has to be larger in size than ε₂ in both, and no such range is 0.05 eV wide. Within that stretch it comes nearest at 1.84 eV, where ε is −5.1 + 21i along a, −5.5 + 19i along b and 7.9 + 29i along c."]}, "run_times": {"this_property": ["r²SCAN single point with independent-particle optics (4 atoms, 960 k-points, 480-point k-mesh for the optics, 77 bands, k·p interpolation between the k-points): 55 s on 4 vCPUs (AMD EPYC)."]}}